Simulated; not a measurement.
{"formula": "Pr2Te4O11", "space_group": "C2/c", "property": "phonon spectrum", "method": {"name": "harmonic phonons by finite displacements in r²SCAN", "program": "Our DFT code for the forces and phonopy 4.13 for the interpolation, with our own scripts for the force constants and sums", "known_error": "In our tests of r²SCAN on insulators without moments, the highest optical frequency at Γ, without any longitudinal shift, was typically 1.3% from the measured one (91 crystals) and the entropy at 298 K 1.2% (62), with nine in ten within about 6 and 4%, but one soft polar mode was 30% too low."}, "notes": ["The force constants are from frozen waves at 6 distinct wavevectors, on a superlattice that is at least 10 Å across.", "The LO–TO splitting is from Born charges and ε∞ found by perturbation theory in our DFT code with r²SCAN.", "The optical frequencies at Γ are without the shift of the longitudinal modes.", "The sums over the modes are given whether or not the crystal survives to each temperature, and leave out anharmonicity and thermal expansion.", "The sums also lack the part of the 4f electrons that are held in the core.", "An instability between the calculated wavevectors could be missed, as could a weak one to a uniform strain.", "The Debye temperature is that of a Debye spectrum with the same mean frequency, and can lie far from the usual one, which rests on the sound waves.", "The dispersion's lines are in the reciprocal axes of the conventional cell, and run from Γ up to the wave that doubles the primitive cell. A point with * is interpolated, which is least sure for the lowest branches, and can make a real mode imaginary. At ζ = 0 the longitudinal modes have their shift for that direction. Only the lowest and the highest modes are listed, and … stands for the rest.", "Wavevectors q are in the reciprocal axes of the conventional cell.", "Our tests of these vibrations against measurement had no crystal with a partly filled 4f shell in the core.", "The values leave out spin–orbit coupling.", "The remaining notes are on the crystal's structure and ground state.", "Pr is calculated as trivalent, with its 4f electrons held in the core, so their moment and levels are left out. Its PAW file is pslibrary's, regenerated with an added f projector that was set by agreement with VASP.", "Pr's filled 4f level can really lie above the anions' bands, and narrow the gap greatly.", "The gap in r²SCAN is usually too narrow, unless a real 4f level lies inside it.", "The ground state's values with spin–orbit coupling are our DFT code's without it, plus the changes that VASP finds in r²SCAN, since our DFT code can't add it with our PAW files that hold 4f electrons in the core."], "values": {"has_imaginary_modes": false, "highest_frequency_cm-1": 819, "optical_frequencies_at_gamma_cm-1": [38, 38, 55, 58, 64, 71, 77, 88, 90, 93, 96, 100, 109, 109, 113, 116, 116, 121, 126, 132, 132, 132, 145, 147, 148, 156, 156, 157, 162, 164, 164, 166, 175, 177, 179, 187, 189, 196, 197, 204, 209, 211, 214, 218, 220, 227, 236, 245, 252, 270, 272, 275, 286, 291, 295, 296, 297, 298, 305, 330, 351, 355, 355, 357, 359, 361, 374, 376, 378, 394, 396, 396, 400, 415, 416, 444, 444, 575, 606, 633, 633, 634, 639, 665, 667, 678, 679, 686, 690, 693, 707, 745, 757, 758, 770, 781, 787, 787, 794], "highest_longitudinal_frequency_at_gamma_cm-1": 819, "frequencies_at_zone_boundary_cm-1": {"q = (0, 0, 1/2)": [23, 23, 25, 25, 36, 36, 68, 68, 76, 76, 90, 90, 98, 98, 103, 103, 112, 112, 117, 117, 122, 122, 132, 132, 138, 138, 148, 148, 156, 156, 159, 159, 169, 169, 172, 172, 176, 176, 189, 189, 196, 196, 211, 211, 213, 213, 219, 219, 232, 232, 248, 248, 272, 272, 287, 287, 294, 294, 299, 299, 305, 305, 351, 351, 355, 355, 358, 358, 375, 375, 376, 376, 395, 395, 401, 401, 416, 416, 444, 444, 606, 606, 633, 633, 639, 639, 667, 667, 678, 678, 692, 692, 707, 707, 758, 758, 769, 769, 787, 787, 794, 794], "q = (1/2, 1/2, 1/2)": [43, 53, 53, 62, 68, 70, 71, 82, 84, 90, 93, 96, 100, 102, 104, 104, 109, 113, 115, 116, 118, 119, 124, 130, 132, 135, 136, 141, 145, 152, 154, 161, 163, 170, 172, 174, 180, 183, 184, 190, 193, 205, 206, 209, 211, 212, 224, 228, 234, 234, 246, 251, 256, 260, 266, 272, 284, 287, 295, 300, 310, 314, 329, 344, 353, 355, 362, 363, 368, 372, 372, 378, 387, 391, 402, 404, 419, 424, 426, 434, 573, 576, 642, 650, 652, 654, 660, 668, 669, 677, 687, 690, 722, 736, 749, 752, 753, 758, 797, 800, 803, 808], "q = (1/2, 1/2, 0)": [43, 50, 59, 60, 68, 68, 73, 81, 86, 87, 92, 98, 99, 104, 105, 106, 107, 108, 114, 117, 120, 122, 124, 125, 132, 133, 140, 142, 146, 150, 153, 162, 165, 166, 170, 176, 181, 183, 184, 189, 193, 203, 207, 209, 211, 214, 224, 228, 234, 235, 247, 248, 255, 263, 267, 269, 285, 288, 294, 295, 310, 317, 329, 344, 354, 355, 359, 365, 368, 370, 373, 377, 387, 391, 402, 404, 419, 424, 426, 434, 574, 575, 642, 650, 654, 654, 660, 662, 675, 676, 687, 690, 722, 736, 750, 751, 754, 757, 797, 798, 804, 808], "q = (1, 0, 0)": [45, 49, 57, 64, 65, 67, 74, 76, 80, 82, 90, 96, 97, 100, 101, 104, 112, 114, 114, 117, 118, 123, 125, 131, 133, 133, 139, 140, 145, 148, 154, 155, 161, 163, 166, 166, 168, 170, 178, 192, 192, 197, 201, 208, 227, 228, 229, 236, 245, 246, 249, 256, 257, 260, 273, 278, 278, 296, 297, 311, 316, 326, 331, 337, 337, 355, 357, 368, 380, 381, 387, 389, 389, 389, 406, 408, 434, 437, 438, 439, 571, 575, 640, 642, 647, 648, 663, 663, 675, 681, 693, 728, 732, 741, 755, 760, 761, 769, 778, 780, 786, 786], "q = (1, 0, 1/2)": [46, 46, 62, 62, 68, 68, 72, 72, 78, 78, 94, 94, 99, 99, 105, 105, 110, 110, 116, 116, 120, 120, 127, 127, 135, 135, 141, 141, 146, 146, 151, 151, 161, 161, 166, 166, 173, 173, 182, 182, 196, 196, 205, 205, 226, 226, 234, 234, 244, 244, 252, 252, 260, 260, 275, 275, 285, 285, 305, 305, 323, 323, 333, 333, 345, 345, 364, 364, 381, 381, 388, 388, 389, 389, 407, 407, 436, 436, 438, 438, 573, 573, 641, 641, 647, 647, 663, 663, 677, 677, 706, 706, 746, 746, 752, 752, 767, 767, 779, 779, 786, 786]}, "dispersion_cm-1": {"(ζ, 0, 0)": {"ζ = 0": [0, 0, 0, 38, 39, 55, 58, 71, 71, 77, 88, 90, 93, 96, 108, 109, 109, "…", 770, 781, 787, 787, 794], "ζ = 1/2*": [30, 31, 43, 51, 52, 60, 72, 75, 79, 80, 86, 88, 96, 99, 102, "…", 771, 780, 784, 787, 790], "ζ = 1": [45, 49, 57, 64, 65, 67, 74, 76, 80, 82, 90, 96, 97, 100, 101, "…", 769, 778, 780, 786, 786]}, "(0, ζ, 0)": {"ζ = 0": [0, 0, 0, 38, 38, 55, 58, 65, 71, 77, 88, 90, 93, 96, 100, 109, 109, "…", 771, 781, 787, 794, 819], "ζ = 1/2*": [44, 52, 53, 64, 66, 68, 76, 78, 85, 86, 92, 93, 99, 101, 103, "…", 757, 797, 798, 805, 808], "ζ = 1": [45, 49, 57, 64, 65, 67, 74, 76, 80, 82, 90, 96, 97, 100, 101, "…", 769, 778, 780, 786, 786]}, "(0, 0, ζ)": {"ζ = 0": [0, 0, 0, 38, 39, 55, 58, 71, 77, 77, 88, 90, 93, 96, 105, 109, 109, "…", 767, 770, 787, 787, 794, 794], "ζ = 1/4*": [12, 13, 19, 33, 35, 50, 61, 73, 74, 77, 89, 90, 95, 97, 103, "…", 768, 770, 787, 787, 794, 794], "ζ = 1/2": [23, 23, 25, 25, 36, 36, 68, 68, 76, 76, 90, 90, 98, 98, 103, 103, 112, 112, 117, 117, 122, 122, 132, 132, 138, 138, 148, 148, 156, 156, "…", 707, 707, 758, 758, 769, 769, 787, 787, 794, 794]}}, "density_of_states": {"bin_width_cm-1": 50, "percent_of_modes": [3, 10, 15, 12, 9, 8, 5, 10, 6, 0, 0, 2, 3, 7, 3, 6, 1]}, "mean_frequency_cm-1": 320, "mean_frequency_by_element_cm-1": {"Pr": 141, "Te": 182, "O": 403}, "debye_temperature_of_the_mean_frequency_K": 614, "widest_gap_cm-1": 123, "branch_groups": [{"branches": 80, "range_cm-1": [0, 448], "kinetic_energy_percent": {"O": 57, "Te": 28, "Pr": 15}}, {"branches": 18, "range_cm-1": [571, 772], "kinetic_energy_percent": {"O": 91}}, {"branches": 4, "range_cm-1": [778, 819], "kinetic_energy_percent": {"O": 91}}], "zero_point_energy_meV_per_atom": 59.5, "vibrational_free_energy_meV_per_atom": {"50 K": 59, "100 K": 57, "200 K": 44, "298 K": 23, "600 K": -78, "1000 K": -268}, "vibrational_entropy_J_per_K_mol_atoms": {"50 K": 2.4, "100 K": 7.4, "200 K": 16.8, "298 K": 24.1, "600 K": 39.3, "1000 K": 51.5}, "isochoric_heat_capacity_J_per_K_mol_atoms": {"50 K": 4.6, "100 K": 10.2, "200 K": 16.6, "298 K": 19.8, "600 K": 23.3, "1000 K": 24.3}, "isochoric_specific_heat_at_298_K_J_per_g_K": 0.348, "mean_on_site_force_constant_N_per_m": {"Pr": 207, "Te": 474, "O": 199}, "rms_displacement_along_one_axis_at_298_K_Å": {"Pr": 0.082, "Te": 0.088, "O": 0.109}, "rms_displacement_along_one_axis_at_0_K_Å": {"Pr": 0.033, "Te": 0.035, "O": 0.062}, "rms_displacement_by_axis_at_298_K_Å": {"Pr": {"a": 0.071, "b": 0.083, "c": 0.087}, "Te": {"a": 0.089, "b": 0.088, "c": 0.086}, "O": {"a": 0.102, "b": 0.108, "c": 0.112}}}, "structure": {"cell": {"a": 12.756, "b": 5.283, "c": 16.475, "beta": 105.44}, "sites": [["Pr", "8f", 0.1178, 0.2449, 0.0375], ["Te", "8f", 0.1184, 0.2261, 0.7011], ["Te", "8f", 0.1319, 0.2205, 0.3727], ["O", "4e", 0, 0.6522, 0.25], ["O", "8f", 0.0255, 0.0953, 0.6008], ["O", "8f", 0.0734, 0.3765, 0.4531], ["O", "8f", 0.1456, 0.45, 0.1716], ["O", "8f", 0.2073, 0.0389, 0.9421], ["O", "8f", 0.2515, 0.4312, 0.3727]], "relaxed_in": "r²SCAN", "starting_structure": "a measured one from the Crystallography Open Database"}, "ground_state": {"method": "r²SCAN", "program": "our DFT code", "energy_above_hull_meV_per_atom": 0, "magnetic_order_without_4f_moments": "none"}, "notes_on_the_results": {"notes": ["The zone's boundary is listed only where a wave doubles the cell. The softest mode there has 53% of its kinetic energy on Te, 30% on Pr and 17% on O."]}, "run_times": {"this_property": ["Our DFT code, r²SCAN single point, 233 runs: from 13 s (34 atoms, 40 k-points) to 2.0 min (68 atoms, 20 k-points) on 16 vCPUs, summing to 3.6 h.", "Our DFT code, r²SCAN DFPT permittivity and Born charges with their ground state (34 atoms, 25 k-points, 160-point k-mesh for the field's response in a reduced basis): 22 min on 16 vCPUs (Intel Xeon).", "phonopy, phonon spectrum and thermal properties from given force constants (34 atoms): 13 s on 4 vCPUs (AMD EPYC).", "phonopy, phonon density of states from given force constants (34 atoms): 5 s on 4 vCPUs (AMD EPYC).", "phonopy, phonon dispersion from given force constants (34 atoms): 2 s on 4 vCPUs (AMD EPYC).", "Together these used 64 vCPU-hours."]}}